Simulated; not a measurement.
{"what": "The least recoil energy that knocks SiCl₂ off a surface, as in sputtering and in the ion step of plasma atomic layer etching", "surface": "a rearranged form of amorphous SiO₂ with free OH, then modified (added HCl: 6 in the cell, or 4.1 per nm²)", "kick": "It's given to the group SiCl₂, led by its Si, along the outward normal. All its atoms get the same velocity, whereas a real collision usually hits one. Of a recoil of the Si alone, only 28% would be the motion of the group as a whole, so its threshold could be quite different.", "series": "Other records change the material, its ending, the modifier, its coverage, the kicked atoms or the angle.", "method": "Born–Oppenheimer molecular dynamics in plane-wave PAW DFT, with r²SCAN in VASP, a cutoff of 400 eV and no dipole correction. It has Γ alone, Gaussian smearing of 0.08 eV, whose free energy it follows, and the PAW files Cl, H, O and Si.", "search": "The kicked atoms are given one common velocity, and the rest start still, at 0 K. Velocity Verlet moves them on VASP's forces, with no thermostat and a time step that keeps each move under about 0.1 Å. As bonds stretch, the electrons are solved again from spin-polarised starts, and a lower state is taken. A trial near the threshold then goes back to about where that state became the lower. The energy that it still gains is added to the outward motion of the kicked atoms and their ligands. A trial ends once the leading atom has turned back, or has come clear, with whatever it carries, by 2.5 Å more than the covalent radii's sum and at least 4 Å, or by 0.8 Å less once it's over the whole slab and pulled by under 0.2 eV/Å. One that does neither in 1.6 ps or 700 steps, or that nears the slab's next image, counts as not leaving. One that is clear counts as leaving if it has energy to spare. That is its kinetic energy along the normal, less the binding that remains and the numerical drift of the total energy, of which a hot molecule, or one with atoms that weren't kicked, is charged only its rise's share. The binding comes from the slab and the fragment calculated apart, each neutral and as it stands. Kicks are tried until one that takes it off and one that doesn't lie within 6%. That assumes that a stronger kick never does less, which can fail where the atom runs into others or can take them with it. Where that seemed likely, a weaker kick was tried too.", "limits": "This is one site and one direction, and counts only the first flight. What leaves is taken to be neutral, and the electrons stay in their lowest state that was found. Their total spin is free to change, which a real flight may be too quick for, and would then cost more. There are no vibrations, which would spread the threshold, and no spin–orbit coupling, which would lower it for a heavy open-shell atom. It isn't the ion energy at which sputtering begins, since an ion passes on only part of its energy, and that has to be turned outwards.", "check_against_measurements": "Three thresholds in r²SCAN were checked against electron-beam damage. A threshold's largest part is the energy to free an atom, which was checked by 24 elements' cohesive energies, without zero-point or spin–orbit terms. In r²SCAN those are a mean of 0.36 eV (6%) off, and the differences between elements 0.51 eV (25%), of which 94% have the right sign. The three thresholds meet the marks that were set beforehand, and those differences miss theirs, of 20%. Neither check has a surface of this sort, so it's unchecked.", "slab": "Cl₆H₁₄O₅₈Si₂₉, over 145 Å². The slab was cut from a glass that the learned potential PET-MAD-S 1.6 quenched from the melt, and that r²SCAN+rVV10 relaxed to zero stress. Its lower part is held, and the cut bonds there are capped with H or OH. That potential chose which silanols to condense, and annealed the top, and r²SCAN+rVV10 then chose among several forms. This is one patch of 1.5 nm² of one glass, whose sites differ from each other and from other patches'. It has strained small rings, and hollows about 5 Å deep. Its two silanols are a vicinal pair, with no hydrogen bond. One top Si is strongly flattened, and may be unusually reactive. All that, and any count in its name, describes the surface as it was first made. A further search with nothing added, on learned potentials and then in DFT, found a rearranged form, which is the start here. Its energy against the first, in eV a cell, is -2.41 in r²SCAN+rVV10, -2.19 in RPBE and -2.13 in rev-vdW-DF2. Back bonds broken: 4 Si–O. New ones: 4 Si–O. Pairs of tetrahedra that share an edge, which may be unusually reactive: 1, against 0 at first. A real surface needn't have this form. The modified layer is the lowest, in r²SCAN+rVV10 in our DFT code, of those that learned potentials proposed after 7,316 trial structures. A plasma leaves a layer that is less ordered, and often thicker. Its lattice is r²SCAN+rVV10's, from our DFT code. Its free atoms were relaxed in r²SCAN in VASP, to a largest force of 0.04 eV/Å.", "threshold_in_r²SCAN": {"eV": 31.4, "between_eV": [30.67, 32.21], "found": "as the middle of those two kicks, to within 2.4%", "the_Si_leaves_just_above_it_as": "SiCl₂", "ratio_to_the_frozen_removal_energy": 3.08}, "doubts": ["Some of these results are doubtful; see the notes after them."], "the_kicked_atoms": {"about": "In r²SCAN, before the kick. Bonds are judged by distance, up to 1.25 times the covalent radii's sum, but none is counted between a compound's cations, and only one for an H on a non-metal. Bader's charges scatter by about 0.1 e between like atoms.", "kicked_mass_Da": 99.0, "depth_of_the_Si_under_the_highest_atom_Å": 1.29, "bonds_to_the_rest_Å": {"Si–O": [1.6, 1.61]}, "bonds_within_the_group_Å": {"Si–Cl": [2.01, 2.03]}, "Bader_charges_e": {"the_kicked_Si": 3.09, "the_whole_group": 1.62, "mean_of_the_atoms_that_hold_it": {"O": -1.62}}, "the_slab's_gap_on_these_k_points_eV": 6.39}, "frozen_removal_energy": {"about": "The energy to take the kicked atoms far away with every atom frozen, theirs and the slab's, as single points on the r²SCAN structure. The slab and the free atoms are each neutral, and each the lowest that a few starting spins led to. The other methods start from r²SCAN's electronic states, and only rVV10 has long-range dispersion. Nothing relaxes, so it's more than a desorption energy.", "eV": {"r²SCAN": 10.22, "r²SCAN+rVV10": 10.45, "PBEsol": 10.13, "RPBE": 9.02, "HSE06": 10.02}, "the_methods": "agree that it costs energy", "spread_eV": 1.43, "spread_%_of_r²SCAN's": 14.0, "moments_in_r²SCAN_μB": {"free SiCl₂": 0, "the slab that is left": 2.0}}, "trials_in_r²SCAN": [{"kick_eV": 14.61, "outcome": "the Si turned back", "after_fs": 112, "steps_calculated": 75, "highest_rise_of_the_group's_centre_Å": 2.27, "drift_of_the_total_energy_%_of_the_kick": 1.9}, {"kick_eV": 18.26, "outcome": "the Si turned back", "kicked_atoms_that_tore_off_the_Si": ["Cl₂"], "others_that_flew_clear_and_were_taken_out": ["Cl₂, with 3.34 eV along the normal"], "after_fs": 96, "steps_calculated": 70, "highest_rise_of_the_group's_centre_Å": 2.93, "gained_by_changes_of_spin_state_eV": 0.06, "drift_of_the_total_energy_%_of_the_kick": 0.9}, {"kick_eV": 22.83, "outcome": "the Si turned back", "kicked_atoms_that_tore_off_the_Si": ["Cl₂"], "others_that_flew_clear_and_were_taken_out": ["Cl₂, with 5.87 eV along the normal"], "after_fs": 78, "steps_calculated": 57, "highest_rise_of_the_group's_centre_Å": 3.01, "gained_by_changes_of_spin_state_eV": 0.21, "drift_of_the_total_energy_%_of_the_kick": 0.7}, {"kick_eV": 24.09, "outcome": "the Si turned back", "kicked_atoms_that_tore_off_the_Si": ["Cl₂"], "others_that_flew_clear_and_were_taken_out": ["Cl₂, with 6.74 eV along the normal"], "after_fs": 74, "steps_calculated": 55, "highest_rise_of_the_group's_centre_Å": 3.02, "gained_by_changes_of_spin_state_eV": 0.01, "drift_of_the_total_energy_%_of_the_kick": 0.7}, {"kick_eV": 29.2, "outcome": "the Si turned back", "kicked_atoms_that_tore_off_the_Si": ["Cl₂"], "others_that_flew_clear_and_were_taken_out": ["Cl₂, with 10.27 eV along the normal"], "after_fs": 81, "steps_calculated": 67, "highest_rise_of_the_group's_centre_Å": 3.76, "gained_by_changes_of_spin_state_eV": 0.12, "drift_of_the_total_energy_%_of_the_kick": 0.1}, {"kick_eV": 30.67, "outcome": "the Si turned back", "kicked_atoms_that_tore_off_the_Si": ["Cl₂"], "others_that_flew_clear_and_were_taken_out": ["Cl₂, with 9.23 eV along the normal"], "after_fs": 109, "steps_calculated": 94, "highest_rise_of_the_group's_centre_Å": 4.68, "gained_by_changes_of_spin_state_eV": 0.01, "drift_of_the_total_energy_%_of_the_kick": 0.3}, {"kick_eV": 32.21, "outcome": "SiCl₂ leaves", "after_fs": 88, "steps_calculated": 78, "highest_rise_of_the_group's_centre_Å": 5.11, "kinetic_energy_along_the_normal_eV": 12.48, "binding_that_remains_eV": 0.38, "spare_eV": 11.99, "gained_by_changes_of_spin_state_eV": 0.02, "drift_of_the_total_energy_%_of_the_kick": 0.5}, {"kick_eV": 35.39, "outcome": "SiCl₂ leaves", "after_fs": 61, "steps_calculated": 59, "highest_rise_of_the_group's_centre_Å": 4.11, "kinetic_energy_along_the_normal_eV": 19.16, "binding_that_remains_eV": 0.36, "spare_eV": 18.79, "gained_by_changes_of_spin_state_eV": 0.03, "drift_of_the_total_energy_%_of_the_kick": 0.0}], "the_slowest_flight_that_left": {"about": "In r²SCAN, after the kick of 32.21 eV. The rise, the kinetic energy and the pull are along the normal, for the centre of mass of the kicked atoms with any ligands that hung on them, less any that have broken away. Their moment is that within the PAW spheres, which hold only part of it.", "columns": ["fs", "rise_Å", "kinetic_energy_eV", "the_cell's_potential_energy_eV", "pull_back_eV_per_Å", "moment_μB"], "rows": [[6.83, 0.53, 29.38, 2.54, 8.37, 0.0], [13.76, 1.04, 24.9, 5.78, 9.01, 0.0], [20.9, 1.51, 20.76, 8.59, 8.31, 0.0], [29.68, 2.05, 17.61, 11.31, 3.99, 0.53], [37.76, 2.51, 15.98, 13.29, 2.86, 0.68], [47.78, 3.06, 14.84, 14.15, 2.06, 0.76], [56.72, 3.53, 13.89, 15.09, 1.94, 0.79], [67.22, 4.07, 13.01, 16.43, 1.11, 0.94], [76.22, 4.52, 12.67, 17.58, 0.49, 0.97], [86.72, 5.04, 12.5, 17.58, 0.2, 1.01]], "hardest_pull_eV_per_Å": 9.06, "at_a_rise_of_Å": 0.87, "as_SiCl₂_comes_clear": {"angle_from_the_normal_deg": 5, "kinetic_energy_of_its_sideways_motion_eV": 0.11, "kinetic_energy_of_its_rotation_and_vibration_eV": 0.5, "kinetic_energy_of_the_slab_eV": 1.79, "largest_move_of_an_atom_of_the_slab_Å": 1.25}}, "tests_of_the_method": {"The frozen removal energy in r²SCAN on a shifted 2×2 mesh": {"eV": 10.22, "difference_eV": 0.0, "difference_%": 0.0}}, "structure": {"about": "In Å, with atoms counted from 0.", "cell": [[12.048, 0.0, 0.0], [-0.184, 12.041, 0.0], [0.0, 0.0, 25.8]], "symbols": ["O", "Si", "Si", "Si", "O", "Si", "O", "O", "O", "O", "O", "O", "O", "O", "O", "O", "Si", "Si", "Si", "Si", "Si", "O", "O", "O", "O", "O", "H", "H", "O", "O", "H", "H", "H", "H", "Si", "Si", "O", "O", "O", "O", "O", "Si", "O", "O", "Si", "O", "O", "O", "Si", "O", "Si", "O", "Si", "Si", "Si", "Si", "O", "O", "O", "Si", "O", "O", "Si", "O", "O", "O", "O", "Si", "O", "O", "O", "Si", "O", "Si", "O", "Si", "Si", "O", "Si", "Si", "O", "Si", "O", "O", "O", "O", "O", "Cl", "H", "H", "H", "H", "Cl", "Cl", "Cl", "O", "O", "O", "O", "O", "O", "H", "H", "Cl", "Cl", "H", "H"], "positions": [[8.161, 3.645, 3.092], [6.606, 3.958, 3.436], [6.571, 8.685, 3.449], [0.771, 0.764, 3.654], [7.192, 10.182, 3.744], [9.444, 3.98, 4.027], [5.076, 8.57, 4.086], [7.549, 7.546, 4.092], [5.941, 2.668, 4.148], [2.237, 0.405, 4.21], [6.488, 5.182, 4.481], [9.145, 0.083, 4.704], [11.695, 0.874, 4.784], [9.067, 5.368, 4.81], [3.884, 10.753, 4.875], [9.703, 2.679, 4.951], [7.654, 6.183, 4.968], [7.948, 10.878, 5.0], [10.2, 1.178, 5.301], [4.285, 9.267, 5.312], [3.326, 0.06, 5.346], [8.806, 9.659, 5.647], [2.968, 8.441, 5.835], [6.863, 11.426, 6.101], [5.329, 9.28, 6.562], [2.308, 11.819, 6.685], [5.891, 4.253, 2.189], [6.495, 8.504, 2.0], [0.771, 2.226, 2.933], [0.269, 11.59, 2.618], [10.634, 4.226, 3.212], [2.94, 4.14, 3.884], [1.397, 2.37, 2.221], [11.44, 11.547, 2.236], [2.904, 4.267, 5.339], [5.303, 2.532, 5.631], [4.44, 1.175, 5.64], [2.772, 5.836, 5.676], [4.304, 3.751, 5.968], [1.699, 3.402, 6.018], [7.364, 6.442, 6.533], [2.845, 7.072, 6.689], [6.486, 2.593, 6.715], [10.257, 1.101, 6.925], [9.159, 9.539, 7.258], [4.197, 7.072, 7.608], [10.64, 10.057, 7.637], [11.613, 3.244, 7.558], [1.186, 3.196, 7.55], [9.044, 8.01, 7.742], [7.013, 11.55, 7.715], [8.889, 3.207, 7.764], [5.078, 8.404, 7.934], [7.754, 7.063, 7.968], [10.291, 2.388, 7.932], [7.447, 2.487, 7.998], [1.565, 6.979, 7.68], [7.788, 0.921, 8.214], [8.068, 10.398, 8.114], [2.068, 0.229, 8.166], [0.551, 11.501, 8.595], [6.494, 7.938, 8.518], [11.359, 10.569, 8.995], [5.572, 11.453, 8.422], [4.235, 9.333, 8.98], [8.098, 5.955, 9.072], [3.081, 11.821, 9.17], [1.411, 5.938, 8.928], [-0.2, 9.32, 9.892], [10.402, 1.977, 9.481], [10.339, 11.426, 9.908], [4.394, 10.907, 9.371], [11.977, 6.023, 9.549], [8.141, 1.532, 12.583], [9.82, 5.746, 11.045], [10.458, 0.831, 10.611], [8.261, 5.967, 10.697], [2.001, 8.792, 11.289], [6.504, 3.439, 10.85], [0.391, 8.869, 11.33], [11.77, 1.214, 11.487], [11.393, 6.032, 11.072], [-0.295, 7.461, 11.73], [2.435, 6.35, 10.132], [8.924, 12.891, 11.501], [7.748, 7.327, 11.378], [0.116, 4.924, 11.991], [2.623, 5.926, 13.663], [-0.105, 3.985, 11.935], [2.327, 7.961, 10.881], [12.11, 0.56, 12.111], [6.78, 7.455, 11.46], [4.924, 11.014, 11.319], [7.456, 0.144, 13.871], [-0.104, 10.212, 12.784], [1.777, 1.825, 8.182], [1.744, 4.438, 8.424], [6.696, 3.057, 9.299], [4.933, 7.427, 11.465], [6.885, 2.21, 11.828], [7.422, 4.691, 11.244], [4.59, 8.334, 11.473], [4.469, 6.974, 12.191], [4.544, 3.86, 11.127], [9.178, 2.936, 13.624], [1.649, 5.479, 12.922], [3.389, 6.198, 10.08]], "held_atoms": [0, 1, 2, 3, 4, 5, 6, 7, 8, 9, 10, 11, 12, 13, 14, 15, 16, 17, 18, 19, 20, 21, 22, 23, 24, 25, 26, 27, 28, 29, 30, 31, 32, 33], "kicked_atoms": [73, 93, 104], "direction_of_the_kick": [0, 0, 1], "moves_of_over_0.2_Å_by_the_end_of_the_trial_at_32.21_eV": {"O 42": [-0.21, 0.09, 0.51], "O 46": [-0.17, 0.19, 0.19], "O 47": [-0.04, -0.19, 0.43], "O 51": [-0.16, 0.01, 0.23], "Si 54": [-0.17, -0.08, 0.16], "Si 55": [-0.05, -0.13, 0.48], "O 60": [-0.16, 0.21, 0.16], "Si 62": [-0.14, 0.15, 0.19], "O 68": [-0.11, 0.13, 0.13], "O 69": [-0.36, -0.06, 0.21], "O 70": [-0.11, 0.06, 0.31], "Si 73": [-0.08, 0.48, 4.26], "Si 75": [0.07, 0.1, 0.27], "Si 78": [0.42, -0.21, 0.66], "O 80": [0.2, 0.07, 0.14], "O 84": [0.66, 0.28, 0.8], "H 90": [0.19, 0.06, 0.14], "Cl 93": [0.07, 0.52, 5.44], "O 97": [0.57, -0.7, 0.83], "O 99": [0.28, 0.41, 1.15], "O 100": [0.31, -0.09, 0.2], "Cl 103": [0.37, -0.38, 0.28], "Cl 104": [-0.5, -0.4, 5.45]}}, "notes_on_the_results": {"doubts": ["At 32.15 eV: The electrons didn't converge after 76 fs of a trajectory.", "A kick of 18.26 eV already tears Cl₂ off the Si, which stays. So the kick that the Si needs doesn't show how strongly it's held."]}, "run_times": ["r²SCAN relaxation in VASP (107 atoms): 1,013 s on 32 vCPUs (Intel Xeon).", "single point in VASP (r²SCAN), 6 runs (104 to 107 atoms): 51 to 721 s each on 32 vCPUs (AMD EPYC, Intel Xeon).", "single points of a free atom or molecule in VASP, in several spin states (r²SCAN), 3 runs (3 atoms): 44 to 55 s each on 16 vCPUs (AMD EPYC, Intel Xeon).", "a leg of a r²SCAN trajectory in VASP, 19 runs (107 atoms): 242 to 4,825 s each on 32 vCPUs (AMD EPYC, Intel Xeon).", "a leg of a trajectory in VASP, with no result: 5,651 s on 32 vCPUs (AMD EPYC).", "single points in VASP (r²SCAN, r²SCAN+rVV10, PBEsol, RPBE), 2 runs (104 to 107 atoms): 145 to 310 s each on 32 vCPUs (AMD EPYC, Intel Xeon).", "single points of a free atom or molecule in VASP, in several spin states (r²SCAN, r²SCAN+rVV10, PBEsol, RPBE) (3 atoms): 72 s on 16 vCPUs (Intel Xeon).", "r²SCAN single point in VASP, with Bader's charges by critic2 (107 atoms): 90 s on 32 vCPUs (AMD EPYC).", "single points in VASP (r²SCAN, HSE06), 2 runs (104 to 107 atoms): 410 to 851 s each on 32 vCPUs (AMD EPYC, Intel Xeon).", "single points of a free atom or molecule in VASP, in several spin states (r²SCAN, HSE06) (3 atoms): 54 s on 16 vCPUs (Intel Xeon)."]}